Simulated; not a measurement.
{"property": "capture of carriers at a defect's level", "host": "crystalline InGaZnO₄, with Ga and Zn ordered in rows", "formula": "InGaZnO4", "space_group": "P2/m", "defect": "P on a site of O", "symbol": "P_O", "level": "(+6/+5)", "lies_on": "site 4 of O's 4 kinds (3 In and 1 Zn at a mean 2.12 Å in the crystal)", "series": ["Capture at the levels of P_O in crystalline InGaZnO₄, with Ga and Zn ordered in rows", "Capture at the (+6/+5) level of P_O in crystalline InGaZnO₄, with Ga and Zn ordered in rows, alone and with a neighbouring defect", "Capture at the (+6/+5) level of defects on a site of O in crystalline InGaZnO₄, with Ga and Zn ordered in rows", "Capture at the (+6/+5) level of P on an anion's site, in several hosts"], "method": "Every value is calculated by DFT, and not measured, in our plane-wave PAW DFT code. Each is under its method's name: the screened hybrid HSE06; DD-r²SCAN, which is r²SCAN with a share of 1/ε∞ = 0.247 of unscreened exact exchange; the middle-range hybrid HISS; or plain r²SCAN, whose gap is too narrow. The cell has 168 sites, on r²SCAN's lattice, with one mean-value k-point and smooth cutoffs centred on 510 eV (HSE06 and HISS) and 540 eV (DD-r²SCAN and r²SCAN). Each charge's start came from a search of many sites, shapes and spins in r²SCAN and HSE06. HSE06 relaxed those starts. To find two states that a downhill path joins, one charge's structure is then given the other charge and relaxed. Each method relaxed both states at those spins, and followed each along the line through the minima, with closed shells kept unpolarised. Lower electronic states were searched for at both minima's structures, and not at the other points. The points take a looser SCF tolerance than the default, which moved a test's energy by under 0.2 meV. Where the carrier leaves its orbital on the defect, the difference of the two curves is extended as a straight line. Levels have Kumagai and Oba's correction (Phys. Rev. B 89, 195205), and count from that method's own band edges. The ions beyond the cell are added, as a second vibration that a point charge displaces, to the relaxation energies, Huang–Rhys factors, light, barriers and cross-sections. Cross-sections follow Alkauskas, Yan and Van de Walle (Phys. Rev. B 90, 075202), on each method's anharmonic curves. All take HSE06's electron–phonon coupling with the bands within 26 meV of the edge, uncorrected for the cell's charge, and a point charge's Sommerfeld factor at HSE06's harmonic mean mass. That analysis is by our own code. There is no spin–orbit coupling, dispersion term, vibrational entropy or narrowing of the gap by vibrations.", "lab_check": {"result": "This kind missed most of the marks that were set before it was compared with measurements. Only its levels passed. The figures are HSE06's, mostly for Si, Ge and GaN, and no gate oxide or silicon nitride was checked.", "levels": "Passed in HSE06 and DD-r²SCAN, and missed in the other two. 55 of 57 were found, and missed by 0.13 eV on average (10% of the gap), and by up to 0.67. DD-r²SCAN's missed by 0.13, HISS's by 0.18 and r²SCAN's by 0.28. Differences within a host missed by 0.14 eV, which is 90% of their mean size, though those over 0.2 eV had the right sign in 93% of pairs. The only three in oxides (Ga₂O₃ and ZnO) were all about 0.4 eV too shallow (34 to 71% of their depth). HSE06's gaps of GaN and AlN are 8% too narrow, and the other hybrids' 5 to 16% too wide. Oxides' gaps may be further off.", "relaxation_energies": "Missed. 20 were too large by 0.17 eV on average (53% of the measured mean), as an offset and not a factor, and the other hybrids' were larger still. In GaN about 0.07 eV of that comes from how the measured ones are defined. Changes within a host were good to 28%, and those over 0.1 eV had the right sign in 96% of pairs. Ten phonon energies were 37% too low, largely as they leave out the ions beyond the cell.", "light": "Missed. All 16 energies were too low, by 0.45 eV on average (17%; DD-r²SCAN's missed by 12% and HISS's by 11%) and by up to 1.3 in ZnO, though changes over 0.2 eV within a host all had the right sign. Ten widths in GaN were within 11% on average, but their order was unreliable.", "cross_sections": "Missed badly. 30 of 44 got a value. The 16 that release under three times their relaxation energy were off by a median factor of 10, and by up to 10⁵. The other 14 were off by a median factor of about 6,000, and by up to 10¹⁰ or more, nearly all too low, as were all 7 at attractive centres.", "barriers": "Missed. The cross-sections' own had a value for only 11, which missed by 0.02 eV on average, or as much as their size. Of the 16 classical barriers on the curves, 8 were under 0.1 eV, and the rest were 0.12 to 2.3 eV. So a high barrier or a small cross-section here doesn't show that the real capture is slow."}, "known_error": "A random sample, of 69 levels of 25 defects, was repeated in HSE06 in a cell about twice as large, at one k-point. In gaps over 2 eV the levels moved by 0.3% of the gap on average, the relaxation energies by 1.5% of their mean and the barriers by 5% of theirs. In narrower gaps those were 1.3%, 7% and 27%, the last mostly in a few cases. Cross-sections typically moved under twofold, but at worst by over 10⁵ (in Ge). By the later, fuller set of those repeats, about one in nine distances between the minima, and one in seven Huang–Rhys factors, moved by 10% or more. Searching 26 crossings in all coordinates changed their barriers by about 20% of their mean, and lowered 5 by over 0.1 eV. In a small cell, VASP's HSE06 repeated 172 sums of the two relaxation energies to 0.3% of their mean in the wider gaps, and to 0.5% in the narrower. In one more it ended in another electronic state, and was 55% higher. A barrier that rests on an extended curve is rough. Searching 47 defects again, with three times the random moves, found a state that was over 0.1 eV lower at 5 of their 154 stable charges (3%), all in oxides.", "definitions": "Q is the mass-weighted distance along the straight line from the higher charge's minimum (x = 0) to the lower's (x = 1). A charge's relaxation energy is its energy at the other's structure above its own minimum. Its phonon energy is from the cell's curvature along Q about that minimum, and its Huang–Rhys factor counts the phonons in its relaxation. A barrier on the curves is the least classical energy at which the two states meet, with the carrier at its band's edge. Tunnelling or a crossing off the line can make a real activation energy far lower, and a repulsive centre's field adds to it. Marcus's is (released − λ)²/4λ, for the mean relaxation energy λ, where the two are within twofold. A capture is inverted if it releases more than the final charge's relaxation energy. Light's energies are vertical ones, between the level and that band's edge. They're given where they lie in the gap and both charges keep the carrier on the defect, and don't show that it glows. A width is at half height, for a Gaussian. It takes one vibration along the line for all those in the cell, and so is narrower than they would give wherever soft and stiff ones both take part. A cross-section is for direct capture by many phonons alone, into one final structure, and is the coefficient over √(3kT/m), with the density-of-states mass. It leaves out capture through excited or hydrogen-like states, other vibrations, Auger capture and light, so a real one can be far larger. The carrier is taken to be in its band, though many oxides trap holes by themselves. A host's atom between the sites, with an empty site beside it, has sometimes just swung aside by about 1 Å, with its bonds whole. A small v is a vacancy.", "notes_with_values_in_HSE06_unless_they_name_another_method": ["Some of these results are doubtful; see the notes after them."], "band_gap_eV": {"HSE06": 3.02, "DD-r²SCAN": 4.08, "HISS": 4.04, "r²SCAN": 1.79}, "level_above_valence_band_eV": {"HSE06": 0.34, "DD-r²SCAN": 0.96, "HISS": 0.96, "r²SCAN": -0.56}, "distance_between_the_minima_u½Å": {"HSE06": 4.36, "DD-r²SCAN": 4.13, "HISS": 4.14, "r²SCAN": 4.51}, "longest_move_of_an_atom_Å": {"HSE06": 0.4, "DD-r²SCAN": 0.34, "HISS": 0.32, "r²SCAN": 0.41}, "part_of_each_relaxation_energy_from_ions_beyond_the_cell_eV": 0.26, "states": [{"charge": 6, "net_spin_μB": 1, "structure_in_HSE06": "One In lies between the sites, with 4 O at 2.09 to 2.32 Å, 1 Zn at 2.89 Å and 2 Ga at 3.02 Å. One P lies between the sites, with 4 O at 1.53 to 1.55 Å. A 6-fold site of In is empty, 1.12 Å from the In and 1.64 Å from the P. A 4-fold site of O is empty, 1.64 Å from the In and 3.34 Å from the P. The two empty sites are 2.15 Å apart. Those two atoms are 2.76 Å apart. Of the host's other atoms, these have drawn together: In–O from 3.38 to 2.33 Å and In–O from 3.38 to 2.41 Å. Of the host's other atoms, these have drawn apart: O–Ga from 1.94 to 2.75 Å and Ga–O from 1.89 to 2.61 Å.", "relaxation_is_a_rough_one_from_an_extended_curve_in": "r²SCAN", "relaxation_energy_eV": {"HSE06": 0.98, "DD-r²SCAN": 1.06, "HISS": 1.13, "r²SCAN": 0.84}, "phonon_energy_meV": {"HSE06": 19, "DD-r²SCAN": 21, "HISS": 21, "r²SCAN": 18}, "Huang_Rhys_factor": {"HSE06": 41.0, "DD-r²SCAN": 42.0, "HISS": 45.0, "r²SCAN": 36.0}}, {"charge": 5, "net_spin_μB": 0, "structure_in_HSE06": "One In lies between the sites, with 4 O at 2.16 to 2.69 Å, 1 Zn at 2.79 Å and 2 Ga at 3.07 to 3.08 Å. One P lies between the sites, with 4 O at 1.53 to 1.56 Å. A 6-fold site of In is empty, 1.17 Å from the In and 1.71 Å from the P. A 4-fold site of O is empty, 1.43 Å from the In and 3.41 Å from the P. The two empty sites are 2.15 Å apart. Those two atoms are 2.84 Å apart. Of the host's other atoms, these have drawn together: In–O from 3.38 to 2.40 Å and In–O from 3.38 to 2.44 Å. Of the host's other atoms, these have drawn apart: O–In from 2.23 to 2.93 Å and Ga–O from 1.89 to 2.47 Å.", "relaxation_energy_eV": {"HSE06": 1.0, "DD-r²SCAN": 1.06, "HISS": 1.14, "r²SCAN": 0.88}, "phonon_energy_meV": {"HSE06": 19, "DD-r²SCAN": 21, "HISS": 22, "r²SCAN": 18}, "Huang_Rhys_factor": {"HSE06": 42.0, "DD-r²SCAN": 43.0, "HISS": 45.0, "r²SCAN": 38.0}}], "electron_capture": {"reaction": "P_O(+6) + e⁻ → P_O(+5)", "centre": "attractive", "energy_released_eV": {"HSE06": 2.68, "DD-r²SCAN": 3.13, "HISS": 3.08, "r²SCAN": 2.35}, "barrier_rests_on_an_extended_curve_in": "HSE06, DD-r²SCAN and HISS", "Marcus's_barrier_eV": {"HSE06": 0.72, "DD-r²SCAN": 1.01, "HISS": 0.83, "r²SCAN": 0.65}, "emitted_light_eV": {"HSE06": 1.68, "DD-r²SCAN": 2.06, "HISS": 1.94, "r²SCAN": 1.47}, "its_width_at_0_K_eV": {"HSE06": 0.41, "DD-r²SCAN": 0.42, "HISS": 0.44, "r²SCAN": 0.38}, "doubts_on_the_cross_section": "An attractive centre often captures much faster through its hydrogen-like states.", "direct_multiphonon_cross_section_at_300_K_cm²": {"HSE06": 2.3e-21, "DD-r²SCAN": 1.2e-24, "HISS": 8.1e-23, "r²SCAN": 5.7e-20}, "its_range_among_the_hybrids_in_decades": 3.3, "in_HSE06": {"coupling_eV_per_u½Å": 0.085, "coupling_taken_at": "P_O(+5)", "Sommerfeld_factor_at_300_K": 41.0, "coefficient_at_300_K_cm³_per_s": 5.4e-14, "cross_section_cm²": {"150 K": 1.5e-22, "450 K": 4.1e-20}, "its_activation_energy_near_300_K_eV": 0.16}}, "hole_capture": {"reaction": "P_O(+5) + h⁺ → P_O(+6)", "centre": "repulsive", "energy_released_eV": {"HSE06": 0.34, "DD-r²SCAN": 0.96, "HISS": 0.96, "r²SCAN": -0.56}, "barrier_on_the_curves_eV": {"DD-r²SCAN": 0.0, "HISS": 0.01}, "Marcus's_barrier_eV": {"HSE06": 0.11, "DD-r²SCAN": 0.0, "HISS": 0.01, "r²SCAN": 0.58}, "absorbed_light_that_frees_the_carrier_eV": {"HSE06": 1.34, "DD-r²SCAN": 2.02, "HISS": 2.1, "r²SCAN": 0.33}, "doubts_on_the_cross_section": "The coupling along the line is very weak, as it is where symmetry forbids it, so other vibrations, or a band just past the edge, may carry the capture. In r²SCAN the curves cross close to the minimum at which the coupling was taken, where a coupling that is linear in the move vanishes, so the cross-section may be off tenfold or more, mostly by being too small. A point charge overstates the repulsion of so heavy or weakly screened a carrier.", "direct_multiphonon_cross_section_at_300_K_cm²": {"HSE06": "under 1e-24", "DD-r²SCAN": "under 1e-24", "HISS": "under 1e-24", "r²SCAN": "under 1e-24"}, "in_HSE06": {"coupling_eV_per_u½Å": 0.0014, "coupling_taken_at": "P_O(+6)", "Sommerfeld_factor_at_300_K": 6.2e-13}}, "agreement_between_methods": {"the_level_lies": {"in the gap's lower half": "HSE06, DD-r²SCAN and HISS", "outside the gap": "r²SCAN"}, "the_lower_barrier_on_the_curves_is": {"the hole's": "HSE06, DD-r²SCAN, HISS and r²SCAN"}, "the_electron's_capture_is": {"inverted": "HSE06, DD-r²SCAN, HISS and r²SCAN"}, "the_hole's_capture_is": {"not inverted": "HSE06, DD-r²SCAN, HISS and r²SCAN"}, "range_of_λ_among_the_hybrids_as_percent_of_its_mean": 14}, "atoms_in_HSE06": {"orbital_that_takes_the_carrier": "By Löwdin's projections at x = 0.5 and one k-point, which can make like atoms differ, it has 37% on In1 (mostly s), 7% on In2 (mostly p), 6% on O8 (mostly p) and 6% on O7 (mostly p), and 4% on the half of the atoms that is furthest from the defect.", "bonds_and_near_distances_that_change_most_Å_from_+6_to_+5": ["O1–Ga1 2.749 → 2.300", "O1–In1 2.321 → 2.693", "O10–Ga3 2.679 → 2.350", "O11–Ga2 2.314 → 2.412", "In1–Zn1 2.890 → 2.793", "O8–In4 2.313 → 2.239"], "columns": "atom | place at x = 0, in Å from the defect's middle | move to x = 1, in Å | moments at x = 0 and 1, in μB | Bader charges likewise", "nearest_atoms": ["In1 | 0.21 0.14 -0.97 | -0.21 -0.07 0.02 | 0.36 0.00 | 1.44 1.04", "P1 | 0.58 0.27 1.76 | 0.04 -0.04 0.06 | 0.01 0.00 | 3.86 3.85", "O1 | 0.44 -1.05 1.00 | 0.12 -0.17 0.34 | 0.07 0.00 | -1.53 -1.55", "O2 | 1.81 1.06 1.31 | 0.02 -0.04 0.00 | 0.00 0.00 | -1.54 -1.54", "O3 | -0.70 1.12 1.62 | 0.02 -0.08 -0.01 | 0.01 0.00 | -1.53 -1.53", "O4 | 0.71 -0.03 3.27 | 0.00 0.13 0.10 | 0.00 0.00 | -1.53 -1.53", "O5 | 0.44 2.22 -1.05 | -0.01 -0.03 0.00 | 0.05 0.00 | -1.29 -1.30", "O6 | 2.12 -0.68 -1.13 | -0.09 0.01 0.05 | 0.02 0.00 | -1.30 -1.31", "O7 | 0.42 0.30 -3.08 | -0.01 0.00 -0.01 | 0.07 0.00 | -1.32 -1.34", "In2 | -3.12 0.21 -0.31 | 0.09 -0.04 0.00 | 0.08 0.00 | 1.87 1.81", "In3 | -1.40 -2.80 -0.22 | 0.01 0.08 -0.04 | 0.05 0.00 | 1.92 1.86", "Zn1 | -1.36 -0.75 -3.23 | -0.01 -0.02 -0.01 | 0.04 0.00 | 1.28 1.28", "O8 | -2.74 -1.54 0.77 | -0.06 -0.06 0.09 | 0.05 0.00 | -1.25 -1.27", "O9 | -1.36 -2.57 -2.62 | 0.00 -0.04 -0.08 | 0.03 0.00 | -1.32 -1.33", "Ga1 | 0.48 -1.93 3.61 | 0.02 0.05 -0.06 | 0.00 0.00 | 1.97 1.98", "O10 | -1.14 -2.55 3.20 | -0.03 0.00 0.22 | 0.00 0.00 | -1.31 -1.31", "O11 | 2.13 3.23 3.47 | 0.01 0.01 -0.06 | 0.00 0.00 | -1.32 -1.32", "In4 | -4.65 -2.66 0.12 | 0.01 0.01 0.02 | 0.00 0.00 | 2.00 2.00", "Ga2 | 2.12 3.20 5.78 | 0.01 0.01 0.04 | 0.00 0.00 | 1.99 1.98", "Ga3 | -1.24 -2.61 5.87 | 0.01 0.01 -0.11 | 0.00 0.00 | 1.98 1.99"]}, "curves_in_HSE06": {"columns": "x | Q in u½Å | the cell's energy in eV above its own minimum, of P_O(+6) | of P_O(+5). Brackets mark a point that the curve leaves out, as one charge's electrons are changing their state there or before it, and a dash one that wasn't obtained.", "points": ["-1.55 | -6.76 | 2.596 | (4.384)", "-1.16 | -5.06 | 1.408 | (3.146)", "-0.79 | -3.45 | 0.623 | (2.214)", "-0.42 | -1.83 | 0.164 | 1.438", "0.00 | 0.00 | 0.000 | 0.742", "0.25 | 1.09 | 0.051 | 0.428", "0.50 | 2.18 | 0.195 | 0.196", "0.75 | 3.27 | 0.420 | 0.051", "1.00 | 4.36 | 0.721 | 0.000", "1.42 | 6.18 | 1.408 | 0.169", "1.77 | 7.72 | (2.152) | 0.654", "2.07 | 9.04 | – | 1.468", "2.35 | 10.22 | – | 2.682"]}, "host_crystal": {"primitive_cell_Å": ["6.6346 0.0248 0.0275", "-1.6479 2.8543 0.0000", "1.6985 0.9806 8.6074"], "supercell_matrix": [[-2, -3, 1], [0, 3, -1], [-1, -3, -1]], "nearest_image_Å": 13.2, "means_over_directions_in_r²SCAN": {"optical_permittivity": 4.05, "static_permittivity": 11.9, "mean_longitudinal_optical_phonon_meV": 70}, "masses_of_one_band_and_valley_in_HSE06": {"electron": {"density_of_states": 0.25, "harmonic_mean": 0.25}, "hole": {"density_of_states": 2.1, "harmonic_mean": 1.7}}}, "notes_on_the_results": {"notes_with_values_in_HSE06_unless_they_name_another_method": ["In P_O(+6), P has left its site.", "P_O(+6) is never the lowest charge (a negative U), by at least 0.52 eV: +7 and +5 are equal at 0.86 eV from the valence band's edge.", "In P_O(+5), P has left its site.", "In HSE06, DD-r²SCAN, HISS and r²SCAN the charge correction of P_O(+6) is large or fits poorly, so the level is less sure.", "In HSE06, DD-r²SCAN, HISS and r²SCAN the charge correction of P_O(+5) is large or fits poorly, so the level is less sure.", "In r²SCAN the level lies outside the gap, so one of the two charges would give up its carrier to a band."]}, "run_times": ["HSE06 relaxation and search for lower electronic states in our DFT code, 3 runs (168 atoms): 27 to 33 s each on one H100.", "HSE06 in our DFT code: both charges' relaxations, the points of both curves, and the searches for lower electronic states (168 atoms): 192 s on one H100.", "HSE06 relaxation of the perfect supercell, and band edges in the primitive cell, in our DFT code (168 atoms): 20 s on one H200.", "HSE06 electron–phonon couplings with the band edges in our DFT code (168 atoms): 159 s on one H100.", "DD-r²SCAN in our DFT code: both charges' relaxations, the points of both curves, and the searches for lower electronic states (168 atoms): 262 s on one H100.", "DD-r²SCAN relaxation of the perfect supercell, and band edges in the primitive cell, in our DFT code (168 atoms): 27 s on one H200.", "HISS in our DFT code: both charges' relaxations, the points of both curves, and the searches for lower electronic states (168 atoms): 311 s on one H100.", "HISS relaxation of the perfect supercell, and band edges in the primitive cell, in our DFT code (168 atoms): 41 s on one H200.", "r²SCAN in our DFT code: both charges' relaxations, the points of both curves, and the searches for lower electronic states (168 atoms): 2,011 s on 32 vCPUs (Intel Xeon).", "r²SCAN relaxation of the perfect supercell, and band edges in the primitive cell, in our DFT code (168 atoms): 18 s on 32 vCPUs (AMD EPYC)."]}